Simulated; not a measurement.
{"material": "Yb on Cd₂SeTe(001)", "family": "semiconductors under one contact", "design": {"semiconductor": "Cd2SeTe", "face": "(001)", "contact": "Yb"}, "name": "Yb on Cd₂SeTe(001)", "semiconductor": "Cd2SeTe", "semiconductor_face": "(001)", "contact": "Yb", "contact_structure": "fcc", "contact_space_group": "Fm-3m", "spin": "none, so any magnetic order is left out", "terminating_element": null, "segregated_element": null, "method": "Periodic cells of alternating semiconductor and contact, each with two interfaces and its own orientation of the contact, which takes the strain. The learned potential PET-MAD chose each cell's endings and arrangement. Our DFT code then relaxed all but the semiconductor's middle in r²SCAN (PAW, 480 eV). A barrier joins r²SCAN's Fermi level to the bulk's HSE06 band edges through the electrostatic potential in that middle, with spin–orbit coupling in the valence edge. It and the interface energy are means of the cell's two interfaces. The interface energy is against the bulk semiconductor and the strained contact, whose strain energy is r²SCAN's, at the chemical potentials given, which are in the middle of any range that is left free, and against the pure element for any added atoms. What any stress in that crystal adds to their difference is taken out. The comparison with measurements doesn't test that strain energy. The interface energy with no reservoir has each cell at the potentials that favour it least, of those that the two crystals allow with the difference between the two mixed elements held as given. A relaxation has settled once its forces are under 0.12 eV/Å and the next step promises under 0.03 eV, or once they are under 0.35 eV/Å and two steps have gained under 0.03 eV.", "check_against_measurements": {"summary": "The calculated electron barriers were compared with 84 published values, for cleanly laid metals and a few silicides on 16 semiconductors, and their difference between two semiconductors under one contact was 0.42 eV off (root mean square), or 0.38 eV without two partly finished cases. Diamond, SiC, GaN and ZnO were then set aside, as their barriers had been 0.6 to 1.2 eV off in separate checks of changing the contact, and on the other eleven it was 0.30 eV off, against 0.58 eV for predicting none, with barriers that were 0.16 eV too low on average, and nearly 0.4 eV on ZnS, ZnTe and CdTe. The difference between two contacts on one III–V crystal was worse than predicting none, and so was that between two nitrides or other such compounds on Si or Ge. On Ge, counting a later comparison, six of the seven contacts that were calculated under 0.35 eV measure 0.49 to 0.60. The ordered alloys, InAs, GaSb, AlSb, AlP, BP, BAs, BeTe, CdSe, the polar faces of CdS, compound contacts on any of these but Si and Ge, hole barriers, interface energies and the effect of changing the face are unchecked.", "properties": {"electron barrier": {"bar": "missed, with an error in a change of 0.42 eV, against a bar of 0.40 and 1.50 for predicting no change, once two partly finished cases are counted", "least_change_taken_as_resolved": "0.45 eV"}}, "failed": {"a barrier's change between two contacts on one III–V crystal": "an error in a change of 0.22 eV, against a bar of 0.40 and 0.17 for predicting no change", "a barrier's change between two nitrides or other such compounds on Si or Ge": "an error in a change of 0.36 eV, against a bar of 0.40 and 0.26 for predicting no change"}}, "notes": ["every interface is clean and at 0 K; the search lets the outer 3 to 4 Å of each crystal mix, which for a reactive metal can take up most or all of the contact, as that may be only 11 Å thick", "the search is short and can miss the lowest arrangement, and the barriers have no image lowering or band bending", "the k-mesh is shifted to leave out the zone's centre, so states at a band's very edge aren't sampled; a negative barrier means that the Fermi level lies in the band, and its size is rough", "VASP supplied the band edges' small steps from the k-mesh to the true extrema, and the spin–orbit shift", "the two mixed elements' chemical potentials differ as the energies of formation of CdSe and CdTe do, or as nearly as the contact allows", "Cd₂SeTe is an ordered crystal, which stands for the alloy with equal parts", "a parent compound's calculated gap is 0.2 to 0.4 eV too narrow, so this crystal's is probably narrower than the real alloy's"], "caution": "Some of these results are doubtful; see the notes after them.", "electron_barrier_eV": -0.45, "hole_barrier_eV": 1.54, "hse06_band_gap_eV": 1.1, "interface_energy_J_per_m2": -3.44, "interface_energy_with_no_reservoir_J_per_m2": -3.09, "values_are": "means over the cells", "cells_without_a_result": 0, "barrier_standard_error_eV": 0.16, "barrier_standard_error_is": "from the difference between a cell's two interfaces", "chemical_potentials_against_the_elements_eV": {"Cd": -0.55, "Se": -0.95, "Te": -0.55, "Yb": 0.0}, "cells": [{"contact_face": "(100)", "contact_strains_percent": [-3.2, -3.2], "area_angstrom2": 101.3, "formula": "Cd45Se25Te28Yb37", "electron_barrier_eV": -0.41, "hole_barrier_eV": 1.51, "interface_energy_J_per_m2": -3.68, "rough_electron_barriers_at_the_semiconductors_upper_and_lower_faces_from_the_field_in_its_middle_eV": [-0.09, -0.74], "depth_of_the_deepest_atom_whose_bonding_differs_from_the_bulks_angstrom": 3.6, "k_mesh": [4, 4, 1], "largest_force_eV_per_angstrom": 0.19, "relaxation_settled": false, "thickest_mixed_layer_angstrom": 8.6, "contact_atoms": 37, "contact_atoms_over_3.6_angstrom_from_the_semiconductors": 0, "structure_from_the_learned_potential": {"lattice_angstrom": [[-9.0, 4.501, 0.0], [-4.5, -9.002, 0.0], [-5.273, 0.142, 43.047]], "species": ["Se", "Se", "Yb", "Yb", "Yb", "Yb", "Yb", "Yb", "Se", "Se", "Yb", "Cd", "Yb", "Cd", "Yb", "Cd", "Yb", "Te", "Se", "Yb", "Cd", "Cd", "Yb", "Yb", "Yb", "Yb", "Yb", "Te", "Te", "Te", "Te", "Te", "Cd", "Cd", "Cd", "Cd", "Cd", "Se", "Se", "Se", "Se", "Se", "Cd", "Cd", "Cd", "Cd", "Cd", "Te", "Te", "Te", "Te", "Te", "Cd", "Cd", "Cd", "Cd", "Cd", "Se", "Se", "Se", "Se", "Se", "Cd", "Cd", "Cd", "Cd", "Cd", "Te", "Te", "Te", "Te", "Te", "Cd", "Cd", "Cd", "Cd", "Cd", "Se", "Se", "Se", "Se", "Se", "Cd", "Cd", "Cd", "Cd", "Cd", "Te", "Te", "Te", "Te", "Te", "Cd", "Cd", "Cd", "Cd", "Cd", "Yb", "Cd", "Cd", "Cd", "Cd", "Se", "Yb", "Se", "Cd", "Yb", "Yb", "Yb", "Se", "Se", "Se", "Yb", "Yb", "Te", "Te", "Yb", "Yb", "Te", "Yb", "Yb", "Te", "Yb", "Yb", "Te", "Te", "Te", "Yb", "Yb", "Yb", "Yb", "Yb", "Yb", "Yb", "Yb"], "cartesian_positions_angstrom": [[-8.336, -0.079, -20.053], [-5.045, -1.244, -17.865], [-10.121, -4.618, -18.997], [-7.075, -6.431, -19.131], [-7.61, -2.406, -18.295], [-2.177, -0.856, -18.097], [-5.541, 1.391, -16.709], [-4.219, -4.123, -18.082], [-7.925, 3.082, -17.548], [-10.495, -2.105, -17.565], [-9.479, 0.56, -17.349], [-2.459, 1.379, -15.422], [-5.371, -1.979, -14.945], [-7.369, -4.764, -16.125], [-4.116, -7.594, -17.01], [-4.702, -5.112, -14.983], [-9.651, -2.832, -14.785], [-2.278, -2.525, -15.153], [-7.792, -0.231, -15.003], [-8.285, 2.842, -14.537], [-9.345, -6.178, -14.06], [-3.998, -7.544, -13.879], [-2.413, -4.552, -12.577], [-6.707, 0.272, -12.222], [-6.77, -4.716, -12.465], [-2.34, -0.004, -12.524], [-11.178, -4.539, -11.611], [-8.951, -2.187, -11.309], [-9.128, 2.241, -11.245], [-4.608, -2.223, -11.411], [-8.881, -6.779, -10.908], [-4.549, -6.762, -10.978], [-9.042, -0.025, -9.307], [-4.535, -0.169, -9.238], [-8.858, -4.361, -9.171], [-4.457, -4.394, -9.294], [-0.131, -0.008, -9.162], [-11.242, -4.503, -7.95], [-11.242, 0.015, -7.865], [-6.656, -4.472, -7.819], [-6.798, -0.013, -7.889], [-2.331, -0.032, -7.801], [-6.75, 2.25, -6.324], [-11.251, -2.25, -6.324], [-6.75, -6.751, -6.324], [-6.75, -2.25, -6.324], [-2.25, -2.25, -6.324], [-4.5, 2.25, -4.631], [-9.0, -2.25, -4.631], [-4.5, -6.751, -4.631], [-4.5, -2.25, -4.631], [-9.0, 2.25, -4.631], [-9.0, -4.501, -2.94], [-9.0, 0.0, -2.94], [-4.5, -4.501, -2.94], [-4.5, 0.0, -2.94], [0.0, 0.0, -2.94], [-11.251, -4.501, -1.47], [-11.251, 0.0, -1.47], [-6.75, -4.501, -1.47], [-6.75, 0.0, -1.47], [-2.25, 0.0, -1.47], [-6.75, 2.25, 0.0], [-11.251, -2.25, 0.0], [-6.75, -6.751, 0.0], [-6.75, -2.25, 0.0], [-2.25, -2.25, 0.0], [-4.5, 2.25, 1.693], [-9.0, -2.25, 1.693], [-4.5, -6.751, 1.693], [-4.5, -2.25, 1.693], [-9.0, 2.25, 1.693], [-9.0, -4.501, 3.384], [-9.0, 0.0, 3.384], [-4.5, -4.501, 3.384], [-4.5, 0.0, 3.384], [0.0, 0.0, 3.384], [-11.251, -4.501, 4.854], [-11.251, 0.0, 4.854], [-6.75, -4.501, 4.854], [-6.75, 0.0, 4.854], [-2.25, 0.0, 4.854], [-6.75, 2.25, 6.324], [-11.251, -2.25, 6.324], [-6.75, -6.751, 6.324], [-6.75, -2.25, 6.324], [-2.25, -2.25, 6.324], [-4.475, 2.283, 8.144], [-8.998, -2.234, 8.254], [-4.437, -6.751, 8.126], [-4.494, -2.355, 8.086], [-9.04, 2.344, 7.963], [-3.011, -0.064, 9.089], [-6.98, 3.418, 9.57], [-9.787, 0.187, 9.784], [-3.8, -4.504, 10.104], [-9.144, -4.325, 10.65], [-6.653, -1.932, 10.412], [-6.449, -5.472, 10.825], [-11.898, -2.926, 10.713], [-1.133, 0.656, 11.09], [-2.14, -2.135, 11.149], [-7.35, 0.937, 11.128], [-4.454, 1.438, 11.746], [-4.72, -1.392, 12.511], [-9.707, -1.958, 12.447], [-7.78, 3.482, 12.728], [-4.278, -5.953, 13.246], [-7.224, -0.288, 13.895], [-9.633, 1.638, 14.232], [-6.682, -7.187, 14.686], [-5.738, 2.259, 14.567], [-2.878, -1.1, 14.637], [-8.052, -4.523, 14.004], [-4.727, -3.769, 15.569], [-11.372, -3.162, 15.383], [-10.738, -0.051, 16.342], [-8.071, 2.847, 16.422], [-7.568, -0.704, 17.12], [-4.966, -6.728, 17.066], [-4.33, 1.61, 17.124], [-2.124, -0.806, 17.731], [-4.924, -2.652, 18.506], [-9.506, -3.22, 18.028], [-7.122, -5.155, 18.887], [-2.685, -5.592, 19.315], [-6.599, 3.086, 19.162], [-5.354, -6.563, 21.127], [-10.632, 0.094, 22.456], [-4.435, -1.576, 22.343], [-9.808, 3.213, 20.533], [-11.166, -3.647, 21.482], [-7.407, -3.407, 21.884], [-7.467, 0.062, 20.276], [-4.603, 2.144, 21.882]]}, "structure_relaxed_in_r2scan": {"lattice_angstrom": [[-9.0, 4.501, 0.0], [-4.5, -9.002, 0.0], [-5.476, 0.15, 41.924]], "species": ["Se", "Se", "Yb", "Yb", "Yb", "Yb", "Yb", "Yb", "Se", "Se", "Yb", "Cd", "Yb", "Cd", "Yb", "Cd", "Yb", "Te", "Se", "Yb", "Cd", "Cd", "Yb", "Yb", "Yb", "Yb", "Yb", "Te", "Te", "Te", "Te", "Te", "Cd", "Cd", "Cd", "Cd", "Cd", "Se", "Se", "Se", "Se", "Se", "Cd", "Cd", "Cd", "Cd", "Cd", "Te", "Te", "Te", "Te", "Te", "Cd", "Cd", "Cd", "Cd", "Cd", "Se", "Se", "Se", "Se", "Se", "Cd", "Cd", "Cd", "Cd", "Cd", "Te", "Te", "Te", "Te", "Te", "Cd", "Cd", "Cd", "Cd", "Cd", "Se", "Se", "Se", "Se", "Se", "Cd", "Cd", "Cd", "Cd", "Cd", "Te", "Te", "Te", "Te", "Te", "Cd", "Cd", "Cd", "Cd", "Cd", "Yb", "Cd", "Cd", "Cd", "Cd", "Se", "Yb", "Se", "Cd", "Yb", "Yb", "Yb", "Se", "Se", "Se", "Yb", "Yb", "Te", "Te", "Yb", "Yb", "Te", "Yb", "Yb", "Te", "Yb", "Yb", "Te", "Te", "Te", "Yb", "Yb", "Yb", "Yb", "Yb", "Yb", "Yb", "Yb"], "cartesian_positions_angstrom": [[-8.068, 0.032, -19.58], [-4.906, -1.439, -17.767], [-9.935, -4.591, -18.409], [-6.925, -6.326, -18.584], [-7.575, -2.259, -17.72], [-2.119, -0.858, -17.881], [-5.481, 1.225, -16.55], [-3.88, -4.191, -17.548], [-7.774, 3.129, -17.183], [-10.603, -1.888, -17.524], [-9.341, 0.669, -17.141], [-2.474, 1.368, -15.491], [-5.208, -2.112, -14.828], [-7.766, -4.735, -15.849], [-4.092, -7.637, -16.812], [-5.211, -5.276, -14.828], [-9.741, -2.601, -14.71], [-2.175, -2.704, -15.009], [-7.589, -0.393, -15.14], [-8.284, 2.84, -14.401], [-9.511, -6.118, -13.975], [-3.96, -7.602, -13.804], [-2.793, -4.572, -12.55], [-6.7, 0.312, -12.372], [-6.914, -4.59, -12.193], [-2.341, -0.003, -12.626], [-11.119, -4.44, -11.54], [-9.124, -1.924, -11.666], [-9.039, 2.327, -11.35], [-4.702, -2.131, -11.608], [-8.901, -6.863, -11.073], [-4.668, -6.777, -11.052], [-9.035, 0.018, -9.42], [-4.572, -0.154, -9.301], [-8.833, -4.356, -9.273], [-4.444, -4.385, -9.333], [-0.124, -0.044, -9.188], [-11.265, -4.504, -7.925], [-11.204, 0.017, -7.869], [-6.628, -4.486, -7.789], [-6.82, -0.021, -7.88], [-2.36, -0.034, -7.812], [-6.75, 2.25, -6.324], [-11.251, -2.25, -6.324], [-6.75, -6.751, -6.324], [-6.75, -2.25, -6.324], [-2.25, -2.25, -6.324], [-4.5, 2.25, -4.631], [-9.0, -2.25, -4.631], [-4.5, -6.751, -4.631], [-4.5, -2.25, -4.631], [-9.0, 2.25, -4.631], [-9.0, -4.501, -2.94], [-9.0, 0.0, -2.94], [-4.5, -4.501, -2.94], [-4.5, 0.0, -2.94], [0.0, 0.0, -2.94], [-11.251, -4.501, -1.47], [-11.251, 0.0, -1.47], [-6.75, -4.501, -1.47], [-6.75, 0.0, -1.47], [-2.25, 0.0, -1.47], [-6.75, 2.25, 0.0], [-11.251, -2.25, 0.0], [-6.75, -6.751, 0.0], [-6.75, -2.25, 0.0], [-2.25, -2.25, 0.0], [-4.5, 2.25, 1.693], [-9.0, -2.25, 1.693], [-4.5, -6.751, 1.693], [-4.5, -2.25, 1.693], [-9.0, 2.25, 1.693], [-9.0, -4.501, 3.384], [-9.0, 0.0, 3.384], [-4.5, -4.501, 3.384], [-4.5, 0.0, 3.384], [0.0, 0.0, 3.384], [-11.251, -4.501, 4.854], [-11.251, 0.0, 4.854], [-6.75, -4.501, 4.854], [-6.75, 0.0, 4.854], [-2.25, 0.0, 4.854], [-6.75, 2.25, 6.324], [-11.251, -2.25, 6.324], [-6.75, -6.751, 6.324], [-6.75, -2.25, 6.324], [-2.25, -2.25, 6.324], [-4.518, 2.321, 8.151], [-8.976, -2.346, 8.358], [-4.466, -6.675, 8.013], [-4.531, -2.29, 8.14], [-9.018, 1.945, 7.886], [-2.783, 0.003, 9.037], [-8.253, 4.243, 9.286], [-9.974, -0.035, 9.967], [-3.919, -4.56, 10.371], [-9.416, -4.567, 10.484], [-6.581, -2.13, 10.539], [-6.55, -5.558, 11.061], [-11.774, -2.878, 11.117], [-1.229, 0.66, 11.433], [-2.023, -2.094, 11.108], [-7.397, 0.618, 11.137], [-4.632, 1.317, 11.298], [-4.646, -1.26, 12.54], [-9.413, -2.149, 12.55], [-7.817, 3.129, 12.38], [-4.428, -6.148, 13.401], [-7.083, -0.299, 13.89], [-9.437, 1.534, 14.269], [-6.714, -7.076, 14.91], [-5.756, 2.249, 14.432], [-2.482, -0.993, 14.286], [-8.218, -4.846, 13.72], [-4.526, -3.791, 15.41], [-11.299, -3.089, 15.414], [-10.66, 0.043, 16.334], [-7.933, 2.976, 16.22], [-7.542, -0.713, 17.079], [-4.856, -6.592, 16.996], [-4.244, 1.596, 16.952], [-2.079, -0.901, 17.44], [-5.027, -2.573, 18.173], [-9.483, -3.142, 18.02], [-7.121, -5.154, 18.666], [-2.692, -5.648, 19.13], [-6.545, 3.115, 18.964], [-5.318, -6.536, 20.769], [-10.71, 0.316, 21.775], [-4.444, -1.432, 21.843], [-9.711, 3.408, 20.176], [-11.118, -3.526, 21.24], [-7.287, -3.357, 21.363], [-7.346, 0.21, 20.11], [-4.552, 2.394, 21.461]]}}, {"contact_face": "(111)", "contact_strains_percent": [-0.1, -3.8], "area_angstrom2": 101.3, "formula": "Cd45Se27Te26Yb44", "electron_barrier_eV": -0.48, "hole_barrier_eV": 1.58, "interface_energy_J_per_m2": -3.2, "depth_of_the_deepest_atom_whose_bonding_differs_from_the_bulks_angstrom": 4.8, "k_mesh": [4, 2, 1], "largest_force_eV_per_angstrom": 0.06, "relaxation_settled": false, "thickest_mixed_layer_angstrom": 7.9, "contact_atoms": 44, "contact_atoms_over_3.6_angstrom_from_the_semiconductors": 10, "structure_from_the_learned_potential": {"lattice_angstrom": [[4.5, 4.501, 0.0], [-13.501, 9.002, 0.0], [2.81, -5.267, 46.78]], "species": ["Se", "Se", "Se", "Se", "Se", "Te", "Yb", "Yb", "Yb", "Yb", "Yb", "Yb", "Se", "Cd", "Te", "Cd", "Cd", "Cd", "Yb", "Te", "Yb", "Te", "Yb", "Te", "Cd", "Cd", "Cd", "Cd", "Cd", "Cd", "Se", "Se", "Se", "Se", "Se", "Cd", "Cd", "Cd", "Cd", "Cd", "Te", "Te", "Te", "Te", "Te", "Cd", "Cd", "Cd", "Cd", "Cd", "Se", "Se", "Se", "Se", "Se", "Cd", "Cd", "Cd", "Cd", "Cd", "Te", "Te", "Te", "Te", "Te", "Cd", "Cd", "Cd", "Cd", "Cd", "Se", "Se", "Se", "Se", "Se", "Cd", "Cd", "Cd", "Cd", "Cd", "Te", "Te", "Te", "Te", "Te", "Cd", "Cd", "Cd", "Cd", "Cd", "Se", "Se", "Yb", "Cd", "Se", "Se", "Se", "Yb", "Yb", "Cd", "Cd", "Cd", "Te", "Cd", "Se", "Yb", "Yb", "Te", "Yb", "Yb", "Yb", "Te", "Te", "Te", "Te", "Yb", "Yb", "Yb", "Yb", "Yb", "Yb", "Yb", "Yb", "Yb", "Yb", "Yb", "Yb", "Yb", "Yb", "Yb", "Yb", "Yb", "Yb", "Yb", "Yb", "Yb", "Yb", "Yb", "Yb", "Yb", "Yb", "Yb"], "cartesian_positions_angstrom": [[-0.106, 2.665, -17.094], [-6.678, 10.736, -17.767], [-3.784, 2.342, -17.874], [-7.128, 7.296, -16.55], [-3.276, 7.737, -16.551], [3.622, 3.931, -15.042], [1.047, 2.178, -14.315], [-2.58, 2.04, -15.287], [-4.787, 10.124, -15.468], [-6.033, 7.019, -13.723], [-1.988, 7.438, -13.671], [-8.679, 9.858, -15.625], [-0.235, 4.938, -14.049], [-11.181, 8.117, -14.277], [-4.003, 4.709, -14.437], [-4.036, 9.466, -12.402], [-8.952, 7.827, -12.42], [-6.977, 10.055, -12.819], [2.125, 4.706, -11.845], [-9.212, 11.35, -11.223], [-2.27, 4.342, -11.697], [0.04, 2.251, -11.09], [-7.009, 6.728, -9.924], [-0.176, 6.832, -10.762], [-3.757, 7.373, -10.596], [-5.651, 10.096, -10.111], [-9.543, 8.796, -9.772], [0.145, -0.173, -9.304], [0.048, 4.51, -9.014], [-4.438, 4.95, -9.23], [-11.289, 9.016, -7.774], [-6.764, 4.532, -7.914], [-7.058, 9.021, -7.973], [2.352, 4.501, -7.845], [-2.223, 4.46, -7.773], [-6.75, 11.252, -6.324], [-2.25, 6.751, -6.324], [-6.75, 6.751, -6.324], [-11.251, 11.252, -6.324], [-2.25, 2.25, -6.324], [-9.0, 6.751, -4.631], [0.0, 6.751, -4.631], [-4.5, 6.751, -4.631], [-9.0, 11.252, -4.631], [0.0, 2.25, -4.631], [-9.0, 9.002, -2.94], [-4.5, 4.501, -2.94], [-4.5, 9.002, -2.94], [0.0, 0.0, -2.94], [0.0, 4.501, -2.94], [-11.251, 9.002, -1.47], [-6.75, 4.501, -1.47], [-6.75, 9.002, -1.47], [2.25, 4.501, -1.47], [-2.25, 4.501, -1.47], [-6.75, 11.252, 0.0], [-2.25, 6.751, 0.0], [-6.75, 6.751, 0.0], [-11.251, 11.252, 0.0], [-2.25, 2.25, 0.0], [-9.0, 6.751, 1.693], [0.0, 6.751, 1.693], [-4.5, 6.751, 1.693], [-9.0, 11.252, 1.693], [0.0, 2.25, 1.693], [-9.0, 9.002, 3.384], [-4.5, 4.501, 3.384], [-4.5, 9.002, 3.384], [0.0, 0.0, 3.384], [0.0, 4.501, 3.384], [-11.251, 9.002, 4.854], [-6.75, 4.501, 4.854], [-6.75, 9.002, 4.854], [2.25, 4.501, 4.854], [-2.25, 4.501, 4.854], [-6.75, 11.252, 6.324], [-2.25, 6.751, 6.324], [-6.75, 6.751, 6.324], [-11.251, 11.252, 6.324], [-2.25, 2.25, 6.324], [-8.992, 6.816, 8.046], [0.031, 6.548, 8.045], [-4.537, 6.778, 7.925], [-9.025, 11.108, 8.124], [0.069, 2.44, 8.3], [-1.42, 4.612, 9.588], [4.103, 4.485, 9.367], [-4.292, 9.006, 9.61], [-4.2, 4.493, 9.49], [-8.697, 8.836, 9.918], [-6.425, 9.286, 11.17], [-2.009, 8.34, 10.787], [-3.14, 2.498, 11.976], [-3.088, 6.008, 11.801], [-0.587, 4.697, 12.296], [3.524, 4.711, 12.03], [-10.295, 9.332, 12.081], [-7.806, 11.495, 12.54], [1.244, 2.479, 11.993], [-5.917, 5.532, 12.716], [-7.016, 8.101, 13.648], [-4.08, 7.492, 13.98], [-3.502, 2.801, 15.187], [-8.853, 5.889, 13.762], [-8.015, 11.692, 15.558], [-1.183, 4.968, 15.205], [-10.009, 9.157, 15.09], [1.245, 2.57, 15.249], [3.422, 4.888, 15.156], [-6.15, 9.388, 16.396], [-6.283, 4.641, 15.769], [-4.075, 6.882, 16.995], [-8.788, 7.401, 17.502], [-10.094, 14.218, 18.314], [-0.776, 4.897, 18.456], [-3.384, 3.031, 18.485], [-0.162, 4.822, 21.606], [-6.34, 6.218, 19.146], [-2.678, 7.03, 19.959], [-8.881, 8.881, 20.483], [-5.1, 9.565, 21.37], [-11.963, 11.653, 18.52], [-12.172, 7.644, 18.758], [-0.913, 1.061, 21.455], [-6.95, 2.45, 23.92], [-3.262, 3.248, 23.803], [-9.222, 4.876, 25.439], [-5.959, 5.952, 22.697], [-11.865, 7.443, 23.112], [-8.322, 8.388, 24.348], [-0.883, 0.444, 25.318], [-11.058, 11.145, 22.624], [-4.412, -0.237, 25.34], [-9.997, 1.225, 26.464], [-6.09, 2.287, 27.711], [-12.953, 3.21, 28.405], [-9.275, 3.826, 29.31], [-15.533, 5.799, 26.233], [-12.076, 6.694, 27.016], [-2.718, -0.422, 29.322], [1.226, 0.025, 29.973], [-2.416, 2.98, 27.909]]}, "structure_relaxed_in_r2scan": {"lattice_angstrom": [[4.5, 4.501, 0.0], [-13.501, 9.002, 0.0], [2.925, -5.118, 45.754]], "species": ["Se", "Se", "Se", "Se", "Se", "Te", "Yb", "Yb", "Yb", "Yb", "Yb", "Yb", "Se", "Cd", "Te", "Cd", "Cd", "Cd", "Yb", "Te", "Yb", "Te", "Yb", "Te", "Cd", "Cd", "Cd", "Cd", "Cd", "Cd", "Se", "Se", "Se", "Se", "Se", "Cd", "Cd", "Cd", "Cd", "Cd", "Te", "Te", "Te", "Te", "Te", "Cd", "Cd", "Cd", "Cd", "Cd", "Se", "Se", "Se", "Se", "Se", "Cd", "Cd", "Cd", "Cd", "Cd", "Te", "Te", "Te", "Te", "Te", "Cd", "Cd", "Cd", "Cd", "Cd", "Se", "Se", "Se", "Se", "Se", "Cd", "Cd", "Cd", "Cd", "Cd", "Te", "Te", "Te", "Te", "Te", "Cd", "Cd", "Cd", "Cd", "Cd", "Se", "Se", "Yb", "Cd", "Se", "Se", "Se", "Yb", "Yb", "Cd", "Cd", "Cd", "Te", "Cd", "Se", "Yb", "Yb", "Te", "Yb", "Yb", "Yb", "Te", "Te", "Te", "Te", "Yb", "Yb", "Yb", "Yb", "Yb", "Yb", "Yb", "Yb", "Yb", "Yb", "Yb", "Yb", "Yb", "Yb", "Yb", "Yb", "Yb", "Yb", "Yb", "Yb", "Yb", "Yb", "Yb", "Yb", "Yb", "Yb", "Yb"], "cartesian_positions_angstrom": [[-0.275, 2.582, -16.838], [-6.608, 10.743, -17.378], [-3.963, 2.227, -17.652], [-7.161, 7.274, -16.248], [-3.356, 7.801, -16.05], [3.44, 3.875, -14.918], [0.88, 2.197, -14.252], [-2.706, 1.94, -15.224], [-4.755, 10.247, -15.178], [-5.82, 7.078, -13.623], [-1.867, 7.374, -13.508], [-8.672, 9.868, -15.492], [-0.31, 4.918, -14.008], [-11.162, 8.184, -14.197], [-4.022, 4.601, -14.401], [-3.752, 9.507, -12.318], [-8.75, 7.848, -12.402], [-6.919, 10.096, -12.819], [2.189, 4.586, -11.851], [-9.227, 11.302, -11.142], [-2.261, 4.368, -11.723], [-0.033, 2.249, -11.17], [-7.008, 6.741, -9.758], [-0.013, 6.763, -10.82], [-3.946, 7.154, -10.875], [-5.373, 9.787, -9.962], [-9.564, 8.599, -9.764], [0.123, -0.166, -9.308], [0.044, 4.488, -9.075], [-4.468, 4.86, -9.295], [-11.31, 9.017, -7.752], [-6.755, 4.557, -7.854], [-7.052, 8.979, -7.896], [2.333, 4.498, -7.816], [-2.22, 4.469, -7.776], [-6.75, 11.252, -6.324], [-2.25, 6.751, -6.324], [-6.75, 6.751, -6.324], [-11.251, 11.252, -6.324], [-2.25, 2.25, -6.324], [-9.0, 6.751, -4.631], [0.0, 6.751, -4.631], [-4.5, 6.751, -4.631], [-9.0, 11.252, -4.631], [0.0, 2.25, -4.631], [-9.0, 9.002, -2.94], [-4.5, 4.501, -2.94], [-4.5, 9.002, -2.94], [0.0, 0.0, -2.94], [0.0, 4.501, -2.94], [-11.251, 9.002, -1.47], [-6.75, 4.501, -1.47], [-6.75, 9.002, -1.47], [2.25, 4.501, -1.47], [-2.25, 4.501, -1.47], [-6.75, 11.252, 0.0], [-2.25, 6.751, 0.0], [-6.75, 6.751, 0.0], [-11.251, 11.252, 0.0], [-2.25, 2.25, 0.0], [-9.0, 6.751, 1.693], [0.0, 6.751, 1.693], [-4.5, 6.751, 1.693], [-9.0, 11.252, 1.693], [0.0, 2.25, 1.693], [-9.0, 9.002, 3.384], [-4.5, 4.501, 3.384], [-4.5, 9.002, 3.384], [0.0, 0.0, 3.384], [0.0, 4.501, 3.384], [-11.251, 9.002, 4.854], [-6.75, 4.501, 4.854], [-6.75, 9.002, 4.854], [2.25, 4.501, 4.854], [-2.25, 4.501, 4.854], [-6.75, 11.252, 6.324], [-2.25, 6.751, 6.324], [-6.75, 6.751, 6.324], [-11.251, 11.252, 6.324], [-2.25, 2.25, 6.324], [-8.992, 6.804, 8.082], [-0.013, 6.494, 8.016], [-4.533, 6.707, 7.974], [-9.026, 11.161, 8.138], [0.018, 2.377, 8.174], [-1.48, 4.505, 9.628], [4.216, 4.516, 9.556], [-4.303, 8.962, 9.69], [-4.312, 4.368, 9.613], [-8.702, 8.896, 9.963], [-6.458, 9.335, 11.239], [-2.093, 8.368, 11.034], [-2.985, 2.483, 12.138], [-3.182, 5.905, 11.884], [-0.403, 4.714, 12.249], [3.619, 4.753, 12.195], [-10.313, 9.339, 12.183], [-7.632, 11.476, 12.748], [1.363, 2.509, 12.286], [-5.896, 5.608, 13.041], [-6.956, 8.287, 13.823], [-3.333, 7.457, 14.252], [-3.276, 2.841, 15.244], [-8.786, 5.878, 14.15], [-8.049, 11.889, 15.627], [-0.956, 5.001, 15.053], [-10.012, 9.207, 15.074], [1.305, 2.607, 15.374], [3.477, 4.94, 15.295], [-6.452, 9.701, 16.606], [-5.899, 4.619, 16.114], [-4.453, 7.404, 17.235], [-9.011, 7.646, 17.58], [-10.231, 14.244, 18.361], [-0.942, 5.14, 18.214], [-3.363, 3.104, 18.667], [-0.296, 4.844, 21.314], [-6.596, 6.447, 19.133], [-2.675, 7.243, 19.779], [-8.873, 9.017, 20.409], [-5.113, 9.534, 21.288], [-12.289, 11.852, 18.552], [-12.176, 7.938, 18.922], [-0.909, 1.114, 21.443], [-6.971, 2.307, 23.542], [-3.297, 3.087, 23.694], [-9.137, 4.766, 24.949], [-5.77, 5.635, 22.321], [-11.881, 7.45, 22.811], [-8.097, 8.162, 23.85], [-0.86, 0.311, 25.04], [-11.062, 11.222, 22.239], [-4.305, -0.476, 24.732], [-9.96, 1.156, 25.979], [-5.892, 2.146, 26.998], [-12.968, 3.123, 27.657], [-9.29, 3.884, 28.574], [-15.392, 5.492, 25.512], [-12.064, 6.508, 26.364], [-2.798, -0.402, 28.505], [1.171, 0.153, 29.116], [-2.285, 3.046, 27.425]]}}], "notes_on_the_results": {"notes": ["in cells 1 and 2 the two interfaces together are rich in the semiconductor's anions, as the search could choose among a face's endings and add atoms; a real contact with fewer to draw on could have another barrier", "in cell 1 none of the contact's atoms is clear of the semiconductor's, so the Fermi level is the reacted layer's, which needn't be a metal", "the relaxation of cells 1 and 2 stopped before it had settled, so those values aren't a fully relaxed interface's", "Yb's 4f shell is in the valence; the metal's lattice, and so the strain energy that the interface energy rests on, depends on how that shell is treated", "a thin film of so reactive a metal may not keep the strain whose energy is taken out of the interface energy, and that strain energy is worth about 0.02 J/m², or under 1% of the interface energy", "at electron barriers under 0.14 eV the Fermi level is inside r²SCAN's own conduction band, whose electrons may hold the barrier up", "in all of its cells the two crystals have mixed, so the interface isn't abrupt: the barrier there is that of the mixed layer found, and not of the contact's own crystal and face, and the interface energy includes the heat of that reaction, as far as this thin cell and short search let it go", "the search could add or remove atoms at the chemical potentials given, as if from a reservoir, and the interface energy includes what that gained; had the two crystals been their only source, with pure elements left over or the alloy's proportions shifted, the same cells would give −3.09 J/m², or less if those elements reacted in turn", "in cells 1 and 2 the thin contact has sheared, changed its structure or lost its order, as most atoms in its middle have left its crystal's sites, and the interface energy includes what that gained", "the learned potential has this contact's own cell up to 9% from r²SCAN's, so its choice of cells is less sure", "along (001) this ordered alloy is a stack of pure planes, and the search tried only three of each face's four endings, so which parent compound's layer meets the contact, and a surplus of up to a plane, may come from that limit or from only a slight preference"]}, "run_times": ["structure search with the learned potential PET-MAD, 3 runs (79 to 142 atoms): 525 to 868 s each on 16 vCPUs (AMD EPYC).", "r²SCAN relaxation in our DFT code (135 atoms): 5,381 s on 16 vCPUs (Intel Xeon).", "r²SCAN single point in our DFT code, 2 runs (135 to 142 atoms): 1,136 to 1,710 s each on 60 vCPUs (AMD EPYC).", "r²SCAN relaxation in our DFT code (142 atoms): 4,544 s on 60 vCPUs (AMD EPYC).", "r²SCAN relaxation of the bulk contact, strained and unstrained, in our DFT code, 2 runs (1 atoms): 38 to 39 s each on 4 vCPUs (AMD EPYC)."]}